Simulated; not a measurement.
{"formula": "Pr3WO6Cl3", "space_group": "P6_3/m", "property": "electric field gradients and quadrupole couplings", "method": {"name": "r²SCAN", "program": "our DFT code", "known_error": "In our tests on 74 crystals, 83 quadrupole couplings of various elements lay typically 10% from the measured ones, and within 25% four times in five, though small ones can be far off."}, "notes": ["The gradients are for atoms at rest. Vzz is the tensor's principal value of largest size. A coupling is the size of eQVzz/h, for the isotope's tabulated quadrupole moment Q (Stone, IAEA, INDC(NDS)-0833, 2021).", "Spin–orbit coupling is left out, which can move the gradients at and beside W. In our tests it moved some heavy elements' by next to nothing, and Bi's in Bi₂Se₃ by over half.", "We haven't compared a gradient at W with measurement, so the known error doesn't cover it.", "Any hyperfine field from the 4f moments of Pr is left out.", "The remaining notes are on the crystal's structure and ground state.", "Pr is calculated as trivalent, with its 4f electrons held in the core, so their moment and levels are left out. Its PAW file is pslibrary's, regenerated with an added f projector that was set by agreement with VASP.", "Pr's filled 4f level can really lie above the anions' bands, and narrow the gap greatly.", "The gap in r²SCAN is usually too narrow, unless a real 4f level lies inside it.", "The ground state's values with spin–orbit coupling are our DFT code's without it, plus the changes that VASP finds in r²SCAN, since our DFT code can't add it with our PAW files that hold 4f electrons in the core."], "caution": "Some of these results are doubtful; see the notes after them.", "values": {"sites": {"Pr": {"Vzz_1e21_V_per_m2": null}, "W": {"Vzz_1e21_V_per_m2": -49.3, "asymmetry": 0.0}, "O": {"Vzz_1e21_V_per_m2": 3.75, "asymmetry": 0.84, "isotope": "17O", "quadrupole_coupling_size_MHz": 2.32, "highest_NQR_line_MHz": 0.63}, "Cl": {"Vzz_1e21_V_per_m2": -3.75, "asymmetry": 0.57, "Vzz_axis": "at right angles to c", "isotope": "35Cl", "quadrupole_coupling_size_MHz": 7.41, "highest_NQR_line_MHz": 3.9}}}, "structure": {"cell": {"a": 9.366, "c": 5.401}, "sites": [["Pr", "6h", 0.4045, 0.0905, 0.25], ["W", "2c", "1/3", "2/3", 0.25], ["O", "12i", 0.1624, 0.5255, 0.0211], ["Cl", "6h", 0.0478, 0.8073, 0.25]], "relaxed_in": "r²SCAN", "starting_structure": "a calculated one from the Materials Project"}, "ground_state": {"method": "r²SCAN", "program": "our DFT code", "energy_above_hull_meV_per_atom": 0, "magnetic_order_without_4f_moments": "none"}, "notes_on_the_results": {"notes": ["In 10²¹ V/m², Vzz comes out as −3.89 (asymmetry 0.33) at Pr. That isn't given as a value, since the 4f electrons are frozen as a round shell, which leaves out their own gradient.", "By Löwdin's projections, Cl's p orbital along the axis of Vzz holds 1.88 electrons, and the two across it 1.80 each on average. These counts move charge from anions to cations, so they compare only between sites with like neighbours, and to about 0.03 electron. In our tests an imbalance of under 0.2 electron followed the gradient poorly.", "Where the asymmetry is near 1, Vzz's sign and axis say little."]}, "run_times": {"this_property": ["Our DFT code, r²SCAN single point with electric field gradients (26 atoms, 112 k-points): 16 s on 4 vCPUs (AMD EPYC).", "Our DFT code, r²SCAN single point (26 atoms, 112 k-points): 24 s on 4 vCPUs (AMD EPYC).", "Together these used 2.7 vCPU-minutes."]}}